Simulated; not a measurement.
{"formula": "La2Rh5Zn2In", "space_group": "P4/mbm", "property": "orbital make-up of the electronic states", "method": {"name": "r²SCAN, with Löwdin's projections of the states", "program": "our DFT code", "known_error": "In our tests on 61 crystals, our DFT code and VASP agreed within 0.05 eV on a centre and 1 point on a share nine times in ten, but another choice of orbitals often changes a share by 10 to 60% of itself, and typically moves a centre by 0.1 eV, or by 0.3 for an early metal's d and 0.7 for a metal's p."}, "notes": ["Our DFT code projects the states on free atoms' orbitals, made orthogonal by Löwdin's method, and our own script averages over energy, so counts and shares are approximate.", "A shell's centre is the mean energy of the middle 80% of its filled states, over all its element's atoms, and its marks are the means around their 10% and 90% points. Its count includes its share of the bonds, so a formally empty shell has one too.", "In our tests against measurement (in arXiv:1505.05245 and arXiv:2007.11150), r²SCAN put the d states of Zn and Cd 1.6 to 3.2 eV too high.", "Energies are from the Fermi level, and states are counted down to −12 eV, or −17 for La 5d, Zn 3d, In 5s and In 5p. A shell may have gaps between its marks, so its centre is a mean and needn't be a level. Weight in a distant band can pull a mark far out, and the centre too.", "Densities of states are of both spins, and are converged to about 5%, except beside narrow peaks and in dips. Those at the Fermi level are averaged over about 0.1 eV, so beside a steep edge they take in its tail.", "The rest of the states lies in shells that aren't named, such as most elements' outer s, or in no orbital, as between the atoms. Most metals' empty p shells aren't projected on, so their neighbours' counts and shares take in part of that weight.", "The d shell of La is wide enough to take in part of the neighbours' states, so its weight in the filled states and at the Fermi level can be too high.", "The f shell of La is empty in the free atom, so its count is mixed in from other states, and its weight in the filled states and at the Fermi level depends much on the projection.", "These states are calculated without spin–orbit coupling, which would split In 5p."], "values": {"filled_shells": {"La 5d": {"electrons_per_atom": 2.3, "centre_eV": -2.77, "lower_mark_eV": -5.8, "upper_mark_eV": -0.9}, "La 4f": {"electrons_per_atom": 0.3, "centre_eV": -1.73, "lower_mark_eV": -3.8, "upper_mark_eV": -0.5}, "Rh 4d": {"electrons_per_atom": 8.5, "centre_eV": -1.97, "lower_mark_eV": -3.6, "upper_mark_eV": -0.8}, "Zn 3d": {"electrons_per_atom": 9.9, "centre_eV": -7.29, "lower_mark_eV": -7.5, "upper_mark_eV": -6.8}, "In 5s": {"electrons_per_atom": 1.1, "centre_eV": -5.91, "lower_mark_eV": -7.3, "upper_mark_eV": -2.9}, "In 5p": {"electrons_per_atom": 2.1, "centre_eV": -2.61, "lower_mark_eV": -5.3, "upper_mark_eV": -0.6}}, "states_at_the_fermi_level_per_eV_per_atom": 0.5, "mean_states_per_eV_per_atom_in_ranges_from_the_fermi_level": {"−1.5 to 0 eV": 1.2, "−0.3 to 0 eV": 0.51, "0 to 0.3 eV": 0.45, "0 to 1.5 eV": 0.36}, "shares_at_the_fermi_level_percent": {"Rh 4d": 51, "La 5d": 14, "In 5p": 10, "La 4f": 2, "In 5s": 1, "the rest": 20}, "states_at_the_fermi_level_per_eV_per_atom_of_its_element": {"La 5d": 0.36, "La 4f": 0.055, "Rh 4d": 0.51, "Zn 3d": 0.012, "In 5s": 0.061, "In 5p": 0.52}}, "structure": {"cell": {"a": 9.818, "c": 3.695}, "sites": [["La", "4g", 0.1767, 0.6767, 0], ["Rh", "2c", 0, 0.5, 0.5], ["Rh", "8j", 0.0672, 0.2092, 0.5], ["Zn", "4g", 0.379, 0.879, 0], ["In", "2a", 0, 0, 0]], "relaxed_in": "r²SCAN", "starting_structure": "a calculated one from the Alexandria database"}, "ground_state": {"method": "r²SCAN", "program": "our DFT code", "energy_above_hull_meV_per_atom": 52, "magnetic_order": "none"}, "notes_on_the_results": {"notes": ["Within 1.5 eV of the Fermi level the density of states, per eV and atom and averaged over about 0.1 eV, is highest (1.92) at −1.20 eV. Within 1.5 eV of the Fermi level it is lowest (0.24) at +0.75 eV."]}, "run_times": {"this_property": ["Our DFT code, r²SCAN single point with density of states (20 atoms, 160 k-points, 882-point k-mesh for the density of states): 1.9 min on 16 vCPUs (Intel Xeon)."]}}